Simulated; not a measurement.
{"property": "hyperfine couplings of a paramagnetic defect, as ESR and ENDOR would see them", "host": "hafnon, HfSiO₄", "formula": "HfSiO4", "defect": "vanadium (V, which isn't a vacancy) on a site of Hf", "symbol": "V_Hf", "charge": 0, "spin_S": "1/2", "method": "Every coupling is calculated by DFT, and not measured, in the plane-wave PAW program VASP 6.6.1 (a patched build), with the tensors as in Szász, Hornos, Marsman and Gali (Phys. Rev. B 88, 075202). Each is under its method's name: the screened hybrid HSE06; DD-PBE0, an unscreened hybrid with a share of 1/ε∞ = 0.269 of exact exchange (with ε∞ from r²SCAN in our DFT code); the meta-GGA r²SCAN; or the GGA PBEsol. With less exact exchange a trapped carrier tends to spread further. The cell has 180 sites, on r²SCAN's lattice from our DFT code, with the Γ point alone, a cutoff of 400 eV and the PAW files Hf_sv, O, Si_GW and V_pv. The starting structure and the spin came from an earlier search over sites, shapes and spins, in r²SCAN and HSE06 in our DFT code. HSE06 relaxed it at that spin, aiming at forces under 0.05 eV/Å. Each method was then made self-consistent at that one structure and spin, from HSE06's orbitals. The contact term includes VASP's perturbative term for the core's polarisation at O and V, which VASP finds with a GGA's potential in every method. It leaves out the frozen core's polarisation at Hf and Si. No quadrupole coupling is given for Hf, as the field gradient there depends too much on the PAW file or on spin–orbit coupling. The calculation is scalar-relativistic, with no spin–orbit coupling, and so has no g shift and no orbital term. It has no vibrations either. Nuclear spins, moments and abundances are from EasySpin's table, after Stone (IAEA INDC(NDS)-0658 and 0650). For V the quadrupole moment is from Stone's later table (INDC(NDS)-0833).", "lab_check": "For transition-metal guests' own nuclei, the method missed its check against 28 measured couplings: HSE06's median error in a coupling's size was 39%, with 8 within 30%. DD-PBE0's was 39%, r²SCAN's 51% and PBEsol's 48%. Even the 16 d³ and d⁵ ions of V to Fe, which have little orbital moment, were all too small in size in HSE06, by 30 to 57%. The 5 d⁷ and d⁸ ions of Co, Ni and Cu, whose orbital term is left out, were all too large, by 15 to 216%. For nuclei other than transition-metal guests' own, the method passed its check against 73 measured couplings of 45 centres: HSE06's median error in a coupling's size was 7%, with 65 within 30%. DD-PBE0's was 7%, r²SCAN's 10% and PBEsol's 19%. HSE06's median error in 16 measured quadrupole couplings' sizes was 8%, and 58 of 71 centres had the point group of their source's model. Signs weren't checked, and many of the measured values were read from abstracts or from others' tables. Another 8 measured centres have no finished calculation.", "known_error": "In tests in HSE06 on a few centres, the largest coupling of the atom with the most spin changed by up to 7% in a cell twice as large (5 centres, in SiC, AlN, Si₃N₄ and HfO₂), by up to 3% with a higher cutoff and finer grids (9 centres), and by under 1% when relaxed further (10). In the first two of those tests, weaker couplings changed by up to 11% and 6%. All of those were at the Γ point. For five more centres in smaller cells of InGaZnO₄, In₂O₃ and ZnO, three of them at a mean-value point, the higher cutoff and finer grids changed none by over 4%. In narrower gaps the spin reaches further, and the errors are larger: for Se⁺ in Si, in PBEsol, 512 sites on a mesh changed the nearest Si's coupling by about 20%, and a weaker one by over a factor of two. Each PAW file was tested on a few small radicals or free ions, against all-electron X2C in PySCF in the same functional, with the coupling's operator by our own code. Each isotope below has VASP's error in a for the worst test with s-like spin, and for the worst with pure p or d spin, whose a comes from polarisation alone, where there was such a test. Those errors are percentages of the all-electron HSE06 value, and a positive one lies on the side away from zero. With p or d spin, much of r²SCAN's and PBEsol's difference from HSE06 in a is this error in the core's treatment, so b and the atoms' spins compare the functionals more fairly. The field gradients weren't tested in that way. Quadrupole couplings of B, Zn, Ga, Ge and In may be somewhat off. Searching 47 defects again, with three times the random moves, found a state that was over 0.1 eV lower at 5 of their 154 stable charges (3%), all in oxides.", "definitions": "Couplings are for H = S·A·I, with the state's whole spin S, and include the sign of the isotope's magnetic moment. The isotropic part a is the contact term. The axial part b is half of the dipolar principal value of largest size, so an axial tensor has a + 2b along its axis and a − b across it. At g = 2, 28.0 MHz splits a line by 1 mT. Vzz is the electric field gradient's principal value of largest size, and η is |Vxx − Vyy|/|Vzz|. In the methods other than HSE06, b and Vzz are from the principal values whose axes lie nearest to HSE06's. An atom's spin is the net spin, in electrons, of all the space that is nearer to it than to any other atom, so a vacancy's is shared among its neighbours. The parts by angular momentum are those within its PAW sphere, which misses much of a diffuse orbital and can take in some of a neighbour's. Places are in Å from the defect's middle. They and the axes are in the Cartesian frame of the primitive cell below. A small v is a vacancy.", "notes": ["Spin lies in the d shell of V. Except in high-spin d⁵ and octahedral d³, the missing orbital term can change its couplings by up to a factor of three, or even their sign."], "structure_in_HSE06": {"in_words": "One V lies on an 8-fold site of Hf, with 8 O at 2.05 to 2.17 Å.", "atoms_as_element_x_y_z_spin": ["V 0.00 0.00 0.00 1.05", "O -2.01 0.00 -0.41 0.01", "O 2.01 0.00 -0.41 0.01", "O 0.00 2.01 0.41 0.01", "O 0.00 -2.01 0.41 0.01", "O 0.00 1.18 -1.82 -0.02", "O 0.00 -1.18 -1.82 -0.02", "O 1.18 0.00 1.82 -0.02", "O -1.18 0.00 1.82 -0.02", "Si 0.00 0.00 -2.94 0.00", "Si 0.00 0.00 2.94 0.00"]}, "spin_on_all_atoms_by_element": {"HSE06": {"Hf": 0.0, "O": -0.06, "Si": 0.0, "V": 1.05}, "DD-PBE0": {"Hf": 0.0, "O": -0.06, "Si": 0.0, "V": 1.05}, "r²SCAN": {"Hf": 0.0, "O": -0.06, "Si": 0.0, "V": 1.05}, "PBEsol": {"Hf": 0.0, "O": 0.0, "Si": 0.01, "V": 0.99}}, "isotopes": {"⁵¹V": {"I": "7/2", "γ/2π_MHz/T": 11.213, "Q_barn": -0.052, "natural_abundance_percent": 99.75, "tests_on_radicals": {"with pure d spin": {"all_electron_a_in_HSE06_MHz": -278, "VASP's_error_percent": {"HSE06": 1, "PBEsol": 5}}}}, "¹⁷O": {"I": "5/2", "γ/2π_MHz/T": -5.774, "Q_barn": -0.0256, "natural_abundance_percent": 0.038, "tests_on_radicals": {"with s-like spin": {"all_electron_a_in_HSE06_MHz": -275, "VASP's_error_percent": {"HSE06": 3, "r²SCAN": 15, "PBEsol": 6}}, "with pure p spin": {"all_electron_a_in_HSE06_MHz": -58.8, "VASP's_error_percent": {"HSE06": 5, "r²SCAN": 69, "PBEsol": 19}}, "VASP's_error_in_b_in_HSE06_percent": 2}}, "²⁹Si": {"I": "1/2", "γ/2π_MHz/T": -8.465, "natural_abundance_percent": 4.6832, "tests_on_radicals": {"with s-like spin": {"all_electron_a_in_HSE06_MHz": -416, "VASP's_error_percent": {"HSE06": 1, "r²SCAN": -5, "PBEsol": 2}}, "with pure p spin": {"all_electron_a_in_HSE06_MHz": -145, "VASP's_error_percent": {"HSE06": 3, "r²SCAN": -15, "PBEsol": 8}}, "VASP's_error_in_b_in_HSE06_percent": -1}}, "¹⁷⁷Hf": {"I": "7/2", "γ/2π_MHz/T": 1.728, "Q_barn": 3.37, "natural_abundance_percent": 18.6, "tests_on_radicals": {"with pure d spin": "none", "with s-like spin": {"all_electron_a_in_HSE06_MHz": 511, "VASP's_error_percent": {"HSE06": 10, "r²SCAN": 10, "PBEsol": 12}}, "VASP's_error_in_b_in_HSE06_percent": -7}}}, "about_the_shells": "No symmetry was imposed on the runs. The approximate point group has those of the crystal's operations that keep the nearby atoms within 0.07 Å (0.2 Å in a flexible network, if its bonds match), and the main spins and their couplings within 15%, in HSE06 or on a mesh if one was run. Spins and tensors are averaged over it, since the supercell and its k-point often have less symmetry than the defect. Where they split like nuclei by more than that, the group found is too low. A shell is the nuclei of one element that lie about as far from the defect's middle and whose principal values match within about 5% of the largest, by symmetry or by chance. Its values are their mean, and its place, neighbours and axis are those of one of them. Only the defect's own atoms, those with the most spin and the most strongly coupled are given, and none that lies nearly as close to the defect's image in the next cell. The values are for one frozen structure, whose spin can be gathered on fewer atoms than ESR finds. A real centre that hops or tunnels between like distortions shows their average, and one on another of the host's sites may differ.", "approximate_point_group": "D2d", "shells": [{"nucleus": "⁵¹V", "count": 1, "role": "the defect's own and the one with the most spin in HSE06", "place_Å": "0.00 0.00 0.00", "neighbours": "8 O at 2.05 to 2.17 Å", "spin_on_each_atom": {"HSE06": 1.052, "DD-PBE0": 1.052, "r²SCAN": 1.053, "PBEsol": 0.993}, "spin_in_its_sphere_in_HSE06": {"s": 0.006, "p": 0.009, "d": 1.031}, "isotropic_a_MHz": {"HSE06": -150, "DD-PBE0": -152, "PBEsol": -142}, "core's_part_of_a_in_HSE06_MHz": -274, "axial_b_MHz": {"HSE06": -111, "DD-PBE0": -112, "r²SCAN": -102, "PBEsol": -103}, "principal_values_in_HSE06_MHz": [-372, -39.3, -39.3], "axis_of_b_in_HSE06": "0.00 0.00 1.00", "quadrupole_coupling_eQVzz/h_MHz": {"HSE06": -15.6, "DD-PBE0": -15.8, "r²SCAN": -14.7, "PBEsol": -14.2}, "η_in_HSE06": 0.0}, {"nucleus": "¹⁷O", "count": 4, "place_Å": "0.00 -1.18 -1.82", "from_the_nearest_atom_with_the_most_spin_Å": 2.17, "neighbours": "1 Si at 1.63 Å, 1 Hf at 2.11 Å and 1 V at 2.17 Å", "spin_on_each_atom": {"HSE06": -0.023, "DD-PBE0": -0.023, "r²SCAN": -0.026, "PBEsol": -0.017}, "spin_in_its_sphere_in_HSE06": {"s": -0.001, "p": -0.023}, "isotropic_a_MHz": {"HSE06": 6.37, "DD-PBE0": 6.48, "r²SCAN": 6.72, "PBEsol": 3.67}, "core's_part_of_a_in_HSE06_MHz": -3.6, "axial_b_MHz": {"HSE06": 3.82, "DD-PBE0": 3.81, "r²SCAN": 4.25, "PBEsol": 2.84}, "principal_values_in_HSE06_MHz": [14.0, 2.97, 2.13], "axis_of_b_in_HSE06": "0.00 0.54 0.84", "quadrupole_coupling_eQVzz/h_MHz": {"HSE06": 4.05, "DD-PBE0": 4.05, "r²SCAN": 3.82, "PBEsol": 3.75}, "η_in_HSE06": 0.5}, {"nucleus": "¹⁷O", "count": 4, "place_Å": "-2.01 0.00 -0.41", "from_the_nearest_atom_with_the_most_spin_Å": 2.05, "neighbours": "1 Si at 1.63 Å, 1 V at 2.05 Å and 1 Hf at 2.27 Å", "spin_on_each_atom": {"HSE06": 0.01, "DD-PBE0": 0.01, "r²SCAN": 0.013, "PBEsol": 0.017}, "spin_in_its_sphere_in_HSE06": {"s": -0.001, "p": 0.001}, "isotropic_a_MHz": {"HSE06": 8.41, "DD-PBE0": 8.35, "r²SCAN": 4.96, "PBEsol": 7.99}, "core's_part_of_a_in_HSE06_MHz": 0.62, "axial_b_MHz": {"HSE06": -3.5, "DD-PBE0": -3.47, "r²SCAN": -3.5, "PBEsol": -3.81}, "principal_values_in_HSE06_MHz": [13.4, 10.4, 1.41], "axis_of_b_in_HSE06": "0.00 1.00 0.00", "quadrupole_coupling_eQVzz/h_MHz": {"HSE06": -4.27, "DD-PBE0": -4.28, "r²SCAN": -4.04, "PBEsol": -3.92}, "η_in_HSE06": 0.91}, {"nucleus": "²⁹Si", "count": 2, "place_Å": "0.00 0.00 2.94", "from_the_nearest_atom_with_the_most_spin_Å": 2.94, "neighbours": "4 O at 1.63 Å", "spin_on_each_atom": {"HSE06": 0.0, "DD-PBE0": 0.0, "r²SCAN": 0.0, "PBEsol": 0.0}, "isotropic_a_MHz": {"HSE06": -2.71, "DD-PBE0": -2.74, "r²SCAN": -2.93, "PBEsol": -1.58}, "axial_b_MHz": {"HSE06": -0.68, "DD-PBE0": -0.68, "r²SCAN": -0.68, "PBEsol": -0.64}, "principal_values_in_HSE06_MHz": [-4.07, -2.31, -1.76], "axis_of_b_in_HSE06": "0.00 0.00 1.00"}, {"nucleus": "²⁹Si", "count": 4, "place_Å": "-3.23 0.00 -1.49", "from_the_nearest_atom_with_the_most_spin_Å": 3.55, "neighbours": "4 O at 1.63 Å", "spin_on_each_atom": {"HSE06": 0.001, "DD-PBE0": 0.001, "r²SCAN": 0.001, "PBEsol": 0.002}, "isotropic_a_MHz": {"HSE06": 1.4, "DD-PBE0": 1.41, "r²SCAN": 1.31, "PBEsol": 1.55}, "axial_b_MHz": {"HSE06": 0.2, "DD-PBE0": 0.2, "r²SCAN": 0.21, "PBEsol": 0.24}, "principal_values_in_HSE06_MHz": [1.79, 1.29, 1.11], "axis_of_b_in_HSE06": "-0.10 0.00 1.00"}, {"nucleus": "¹⁷⁷Hf", "count": 4, "place_Å": "-3.27 0.00 1.47", "from_the_nearest_atom_with_the_most_spin_Å": 3.58, "neighbours": "8 O at 2.11 to 2.27 Å", "spin_on_each_atom": {"HSE06": 0.0, "DD-PBE0": 0.0, "r²SCAN": 0.0, "PBEsol": 0.0}, "isotropic_a_MHz": {"HSE06": 1.3, "DD-PBE0": 1.32, "r²SCAN": 1.11, "PBEsol": 0.67}, "axial_b_MHz": {"HSE06": -0.16, "DD-PBE0": -0.16, "r²SCAN": -0.16, "PBEsol": -0.15}, "principal_values_in_HSE06_MHz": [1.59, 1.33, 0.99]}, {"nucleus": "¹⁷O", "count": 8, "place_Å": "-3.29 2.08 1.08", "from_the_nearest_atom_with_the_most_spin_Å": 4.04, "neighbours": "1 Si at 1.62 Å and 2 Hf at 2.12 to 2.26 Å", "spin_on_each_atom": {"HSE06": 0.001, "DD-PBE0": 0.001, "r²SCAN": 0.001, "PBEsol": 0.001}, "isotropic_a_MHz": {"HSE06": -0.24, "DD-PBE0": -0.23, "r²SCAN": -0.34, "PBEsol": -0.38}, "core's_part_of_a_in_HSE06_MHz": 0.05, "axial_b_MHz": {"HSE06": -0.24, "DD-PBE0": -0.23, "r²SCAN": -0.25, "PBEsol": -0.28}, "principal_values_in_HSE06_MHz": [-0.71, -0.01, 0.0], "axis_of_b_in_HSE06": "0.81 -0.48 -0.33", "quadrupole_coupling_eQVzz/h_MHz": {"HSE06": -2.84, "DD-PBE0": -2.84, "r²SCAN": -2.65, "PBEsol": -2.56}, "η_in_HSE06": 0.93}, {"nucleus": "¹⁷O", "count": 8, "place_Å": "-3.27 -1.21 -2.57", "from_the_nearest_atom_with_the_most_spin_Å": 4.33, "neighbours": "1 Si at 1.63 Å and 2 Hf at 2.12 to 2.26 Å", "spin_on_each_atom": {"HSE06": 0.0, "DD-PBE0": 0.0, "r²SCAN": 0.0, "PBEsol": 0.001}, "isotropic_a_MHz": {"HSE06": -0.21, "DD-PBE0": -0.2, "r²SCAN": -0.29, "PBEsol": -0.34}, "core's_part_of_a_in_HSE06_MHz": 0.04, "axial_b_MHz": {"HSE06": -0.19, "DD-PBE0": -0.19, "r²SCAN": -0.2, "PBEsol": -0.21}, "principal_values_in_HSE06_MHz": [-0.59, -0.03, -0.01], "axis_of_b_in_HSE06": "0.71 0.22 0.67", "quadrupole_coupling_eQVzz/h_MHz": {"HSE06": -2.9, "DD-PBE0": -2.9, "r²SCAN": -2.71, "PBEsol": -2.62}, "η_in_HSE06": 0.91}], "agreement_between_methods": {"about": "Each is against HSE06. The overlap is 1 − Σ|s − s′|/Σ(|s| + |s′|) over all atoms, and is 1 where their spins are the same. The counts and the mean are over the shells above that have a principal value of 5 MHz or more in HSE06, and the mean is of the changes' sizes, in the principal value whose axis lies nearest to that of HSE06's largest. DD-PBE0 has nearly HSE06's share of exact exchange in this host, so their agreement is little test.", "DD-PBE0": {"overlap_of_the_atoms'_spins": 1.0, "shells_with_the_same_sign_of_a": "3 of 3", "same_strongest_shell": true, "mean_change_in_the_largest_principal_value_percent": 1}, "r²SCAN": {"overlap_of_the_atoms'_spins": 0.98, "shells_with_the_same_sign_of_a": "3 of 3", "same_strongest_shell": true, "mean_change_in_the_largest_principal_value_percent": 16}, "PBEsol": {"overlap_of_the_atoms'_spins": 0.95, "shells_with_the_same_sign_of_a": "3 of 3", "same_strongest_shell": true, "mean_change_in_the_largest_principal_value_percent": 14}}, "host_crystal": {"space_group": "I4_1/amd", "primitive_cell_Å": ["3.2906 3.2906 2.9854", "-3.2906 -3.2906 2.9854", "3.2906 -3.2906 -2.9854"], "supercell_matrix": [[3, 1, 1], [-1, 0, 2], [-2, -3, -2]], "nearest_image_Å": 13.7}, "run_times": ["a rough start in PBEsol or PBEsol+U, an HSE06 relaxation, and the couplings in HSE06 and then in the three other methods, in VASP (180 atoms): 14,216 s on 16 vCPUs (AMD EPYC)."]}